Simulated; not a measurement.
{"formula": "Na2LaIrO6", "space_group": "P2_1/c", "property": "band gap", "method": {"name": "HSE06, without phonons or spin–orbit coupling", "program": "The DFT code (and the DFT code for the ground state's spin–orbit coupling)", "known_error": "In our one test on a magnet of a 4d or 5d metal HSE06's gap was about 2 eV wider than the measured one, and in 44 magnetic insulators of 3d metals it missed by 0.7 eV on average."}, "notes": ["Whether the gap is direct is judged in the zone of the magnetic cell, which is twice as large as the crystal's primitive cell and folds its bands.", "HSE06 with spin–orbit coupling isn't set up here for magnets.", "Spin–orbit coupling, which is left out, may change this gap.", "An atomic sphere holds only a third to three quarters of a 4d or 5d ion's spin.", "The remaining notes are on the crystal's structure and ground state.", "The ground state's two gaps alone don't show whether spin–orbit coupling has inverted the bands.", "Without a U, r²SCAN can turn an insulating oxide or halide with moments into a metal.", "The magnetic orders were compared without spin–orbit coupling, which is strong on Ir, and can change which is lowest.", "r²SCAN can give a metal moments that are too large, or that the real one lacks, and can choose the wrong order."], "caution": "Some of these results are doubtful; see the notes after them.", "values": {"band_gap_eV": 1.16, "gap_type": "indirect, but nearly direct", "least_direct_gap_eV": 1.19, "band_gap_with_spin_orbit_eV": null, "sizes_of_the_largest_moments_within_atomic_spheres_μB": {"Ir": 0.82, "O": 0.2}}, "structure": {"cell": {"a": 5.657, "b": 5.869, "c": 9.82, "beta": 124.37}, "sites": [["Na", "4e", 0.2633, 0.0484, 0.7456], ["La", "2a", 0, 0, 0], ["Ir", "2d", 0.5, 0, 0.5], ["O", "4e", 0.1717, 0.0478, 0.2837], ["O", "4e", 0.2836, 0.678, 0.0535], ["O", "4e", 0.406, 0.2355, 0.0708]], "relaxed_in": "r²SCAN", "starting_structure": "a calculated one from the Alexandria database"}, "ground_state": {"method": "r²SCAN", "program": "The DFT code, and the DFT code for spin–orbit coupling, in r²SCAN's locally collinear form", "energy_above_hull_meV_per_atom": 85, "band_gap_eV": 0.0, "band_gap_with_spin_orbit_eV": 0.07, "magnetic_order": "antiferromagnetic"}, "notes_on_the_results": {"notes": ["HSE06 can hold up moments and open a false gap in a compound of a 4d or 5d metal that is really a metal, as many ruthenates and molybdates are.", "The structure was relaxed as a metal's, since r²SCAN leaves it no gap.", "The remaining notes are on the crystal's structure and ground state.", "The run with the coupling has a gap of 0.07 eV, and the ground state has none without it, where one under 0.05 eV counts as none. With the coupling, single spins ended up to 78° from their starting order and axis, so its changes include that.", "With spin–orbit coupling, Ir's spin density can point many ways within each atom, and r²SCAN has no unique form for that. The run with it takes the locally collinear form, which follows the spin's direction at each point. The gap and Ir's spin can depend strongly on that choice, and on the code. The projected form, which is the DFT code's default and takes only the spin along one axis, tends to give narrower gaps, and the multicollinear form wider ones. None is known to be the most accurate."]}, "run_times": {"this_property": ["HSE06 single point with band energies, 3 runs (40 atoms, 45 k-points, spin-polarised): from 2.6 min (bands at 7 k-points) to 3.0 min (bands at 14 k-points) on 32 vCPUs (Intel Xeon), summing to 8.5 min."]}}